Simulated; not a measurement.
{"material": "amorphous Si₈₂Zr₁₈ oxynitride with 82% N", "family": "silicate glasses and oxynitrides", "design": {"base": "Si", "second": "Zr", "second_percent": 18, "third": null, "third_percent": 0, "fourth": null, "fourth_percent": 0, "nitrogen": 82}, "nominal_atomic_percent": {"N": 48.09, "O": 10.56, "Si": 33.91, "Zr": 7.44}, "method": "One cell of this glass, which learned potentials quenched from the melt and DFT then relaxed. One cell's values scatter about the glass's. Springs kept the hot anions from pairing. So fast a quench leaves more disorder than a real glass has, and the composition may really crystallise or unmix. VASP then calculated the cells in r²SCAN+rVV10 at one k-point, without spin. A cell counts as relaxed if no force is over 0.15 eV/Å. A learned potential proposes how the ions follow a strain or a field, and directions in which it slides are pinned. That can leave one cell's modulus a fifth too high. The moduli are Voigt's averages, an upper bound. Neighbours are counted within 1.32 times the cation's usual distance to its three nearest anions, and their means are over the cations. The mean bond length averages each kind of bond's median. The formation energy is from the elements' crystals and molecules, whose runs had their own cutoff and k-meshes, with no correction. The electrons' responses are plain r²SCAN's. The spectrum is of independent electrons on a finer mesh, with the empty bands raised by HSE06's shift. Tauc's line is fitted where α is 30,000 to 200,000 per cm, and no gap is given where it ends well below the cells' lowest transitions. The index is at 633 nm, from ε∞ in a finite field, with that spectrum's dispersion.", "check_against_measurements": {"summary": "Against measurements on dense films and bulk glasses of oxides and oxynitrides, this method's mean error, and its root-mean-square error in a change, were: density 1% low and 5% (45 cases); Young's modulus 18% low and 21% (29 cases); index 1% high and 3% (34 cases); dielectric constant κ 3% low and 37% (76 cases); Tauc gap 13% low and 23% (31 cases, and 1 with no value). Over amorphous materials of all sorts, they were 1% high and 2% for 50 bond lengths, and 1% high and 13% for 53 coordination numbers. No formation energy or thermal conductivity was compared.", "properties": {"density": {"bar": "met", "least_change_taken_as_resolved": "12%"}, "Young's modulus": {"bar": "missed, with an error in a change of 21% (23% among films), against a bar of 11% and 64% for predicting no change", "least_change_taken_as_resolved": "26%"}, "refractive index": {"bar": "missed, with an error in a change of 4.1% among films, against a bar of 3.5% and 19% for predicting no change", "least_change_taken_as_resolved": "7%"}, "dielectric constant κ": {"bar": "missed, with an error in a change of 37% (45% among films), against a bar of 15% and 90% for predicting no change", "least_change_taken_as_resolved": "45%"}, "Tauc gap": {"bar": "missed, with an error in a change of 23%, against a bar of 9% and 39% for predicting no change", "least_change_taken_as_resolved": "26%"}, "mean bond length": {"bar": "missed, with an error in a change of 2.7% among films, against a bar of 2% and 22% for predicting no change", "least_change_taken_as_resolved": "4%"}, "mean coordination number": {"bar": "missed, with an error in a change of 13% (15% among films), against a bar of 10% and 69% for predicting no change", "least_change_taken_as_resolved": "17%"}}}, "atoms_in_the_cell": {"N": 50, "O": 11, "Si": 35, "Zr": 8}, "density_g_per_cm3": 3.486, "youngs_modulus_gpa": 203.353, "mean_coordination": 4.372, "mean_bond_length_angstrom": 1.86, "formation_energy_ev_per_atom": -1.502, "static_dielectric_constant": 10.385, "refractive_index": 2.104, "tauc_gap_ev": 3.56, "bulk_modulus_gpa": 148.497, "shear_modulus_gpa": 79.949, "electronic_dielectric_constant": 4.249, "hse06_gap_between_levels_at_gamma_ev": 3.074, "failures": [], "structure_from_the_learned_potential": {"cubic_cell_side_angstrom": 10.728, "positions_angstrom": {"N": [[3.243, 0.28, 6.522], [1.043, 0.7, 0.037], [6.825, 1.536, 0.191], [9.502, 2.322, 2.328], [10.138, 9.784, 9.464], [0.301, 9.064, 1.536], [5.234, 1.731, 4.887], [9.249, 7.501, 8.301], [8.058, 1.284, 4.38], [3.373, 3.595, 4.023], [0.924, 9.587, 6.746], [5.221, 5.819, 2.033], [10.482, 6.189, 5.71], [7.173, 6.763, 4.153], [2.368, 5.618, 2.121], [10.465, 3.123, 10.362], [7.672, 4.376, 1.492], [8.931, 1.37, 9.195], [10.47, 4.536, 1.76], [3.923, 9.823, 4.04], [8.462, 10.283, 0.812], [10.562, 6.723, 2.901], [0.807, 6.144, 10.646], [0.848, 1.315, 8.027], [1.706, 8.139, 4.127], [3.314, 8.068, 6.219], [5.406, 2.9, 2.188], [2.615, 5.375, 6.22], [2.744, 10.599, 1.622], [8.978, 4.49, 4.12], [2.019, 6.914, 8.264], [9.886, 9.099, 4.318], [8.914, 9.864, 6.647], [0.966, 4.234, 4.091], [7.677, 5.392, 6.559], [5.077, 5.987, 7.283], [5.432, 0.177, 1.966], [9.631, 2.938, 6.782], [3.584, 6.576, 10.593], [8.71, 7.785, 0.416], [0.663, 4.468, 8.247], [1.763, 2.725, 1.75], [6.791, 6.854, 9.145], [9.093, 5.254, 9.66], [7.458, 9.697, 9.073], [2.073, 8.842, 10.099], [4.325, 6.801, 4.44], [4.786, 8.891, 8.751], [6.114, 10.219, 5.482], [6.049, 4.479, 4.317]], "O": [[3.869, 1.796, 0.181], [3.84, 8.189, 2.09], [7.193, 1.574, 6.914], [3.266, 4.386, 8.719], [7.502, 3.451, 8.512], [0.332, 0.772, 5.35], [6.143, 8.56, 0.41], [7.386, 9.195, 2.79], [6.922, 7.97, 6.682], [5.798, 4.227, 10.566], [1.654, 2.9, 6.28]], "Si": [[5.991, 4.385, 1.466], [8.947, 9.215, 8.218], [2.427, 1.393, 0.872], [10.676, 0.735, 9.401], [1.592, 9.814, 0.634], [6.655, 6.554, 7.347], [7.788, 0.341, 10.069], [2.064, 7.171, 9.953], [10.719, 4.772, 9.904], [0.494, 2.896, 7.47], [0.104, 2.907, 1.283], [5.662, 6.103, 3.681], [2.192, 5.26, 7.9], [6.738, 1.056, 5.461], [7.523, 5.235, 4.869], [3.35, 8.281, 4.465], [10.483, 5.517, 4.177], [5.039, 3.118, 3.919], [2.218, 4.041, 2.817], [0.264, 8.373, 3.223], [9.788, 9.163, 0.336], [1.575, 0.469, 6.631], [2.25, 4.034, 5.251], [8.34, 2.291, 7.753], [10.288, 9.949, 5.712], [5.273, 1.593, 1.012], [8.482, 6.833, 9.708], [0.694, 5.936, 1.63], [4.102, 9.877, 2.352], [3.753, 6.592, 1.549], [3.998, 6.484, 6.111], [6.214, 8.558, 9.453], [7.516, 8.765, 1.224], [8.97, 4.056, 2.43], [4.477, 0.139, 5.295]], "Zr": [[3.087, 9.202, 8.076], [4.797, 5.493, 9.364], [9.504, 5.587, 7.366], [7.507, 0.648, 2.396], [8.15, 3.343, 10.352], [7.608, 8.798, 5.034], [1.212, 7.629, 6.167], [9.765, 2.3, 4.591]]}}, "structure_relaxed_by_dft": {"cubic_cell_side_angstrom": 10.724, "positions_angstrom": {"N": [[3.242, 0.272, 6.522], [1.047, 0.698, 0.035], [6.824, 1.533, 0.193], [9.493, 2.318, 2.316], [10.12, 9.789, 9.459], [0.312, 9.048, 1.531], [5.234, 1.738, 4.886], [9.242, 7.498, 8.299], [8.058, 1.311, 4.377], [3.369, 3.595, 4.018], [0.91, 9.575, 6.751], [5.223, 5.819, 2.026], [10.482, 6.187, 5.718], [7.172, 6.766, 4.152], [2.362, 5.628, 2.121], [10.475, 3.121, 10.352], [7.68, 4.391, 1.489], [8.924, 1.376, 9.199], [10.477, 4.527, 1.769], [3.914, 9.831, 4.032], [8.454, 10.274, 0.813], [10.541, 6.72, 2.9], [0.81, 6.15, 10.643], [0.845, 1.304, 8.02], [1.697, 8.131, 4.133], [3.31, 8.072, 6.222], [5.419, 2.897, 2.192], [2.612, 5.379, 6.212], [2.741, 10.599, 1.617], [8.971, 4.487, 4.128], [2.026, 6.905, 8.259], [9.874, 9.097, 4.317], [8.898, 9.867, 6.643], [0.962, 4.231, 4.098], [7.673, 5.39, 6.557], [5.069, 5.985, 7.282], [5.428, 0.168, 1.949], [9.63, 2.94, 6.795], [3.586, 6.564, 10.586], [8.711, 7.775, 0.419], [0.674, 4.463, 8.246], [1.766, 2.727, 1.746], [6.788, 6.843, 9.143], [9.101, 5.249, 9.647], [7.444, 9.69, 9.071], [2.076, 8.843, 10.081], [4.331, 6.816, 4.438], [4.786, 8.864, 8.738], [6.113, 10.222, 5.465], [6.044, 4.485, 4.309]], "O": [[3.87, 1.803, 0.183], [3.842, 8.188, 2.079], [7.188, 1.57, 6.919], [3.278, 4.38, 8.714], [7.48, 3.449, 8.514], [0.337, 0.769, 5.344], [6.145, 8.551, 0.411], [7.382, 9.194, 2.796], [6.902, 7.97, 6.679], [5.817, 4.217, 10.562], [1.663, 2.902, 6.286]], "Si": [[6.003, 4.388, 1.471], [8.934, 9.212, 8.211], [2.426, 1.397, 0.874], [10.671, 0.736, 9.399], [1.599, 9.807, 0.629], [6.648, 6.549, 7.343], [7.78, 0.332, 10.07], [2.076, 7.169, 9.946], [0.001, 4.773, 9.9], [0.501, 2.892, 7.477], [0.103, 2.897, 1.28], [5.66, 6.111, 3.675], [2.199, 5.251, 7.895], [6.741, 1.063, 5.46], [7.514, 5.236, 4.87], [3.344, 8.29, 4.467], [10.471, 5.518, 4.18], [5.037, 3.123, 3.919], [2.212, 4.046, 2.811], [0.258, 8.368, 3.225], [9.786, 9.156, 0.331], [1.568, 0.459, 6.625], [2.249, 4.033, 5.247], [8.332, 2.291, 7.754], [10.278, 9.941, 5.715], [5.277, 1.594, 1.01], [8.482, 6.824, 9.705], [0.684, 5.94, 1.628], [4.098, 9.873, 2.345], [3.751, 6.588, 1.546], [4.0, 6.488, 6.107], [6.212, 8.54, 9.449], [7.519, 8.753, 1.226], [8.971, 4.056, 2.435], [4.475, 0.143, 5.291]], "Zr": [[3.098, 9.214, 8.07], [4.804, 5.48, 9.365], [9.5, 5.574, 7.366], [7.487, 0.638, 2.413], [8.144, 3.35, 10.347], [7.594, 8.791, 5.035], [1.211, 7.618, 6.169], [9.768, 2.309, 4.596]]}}, "run_times": ["melt and quench on the learned potential PET-MAD-S 1.6 (with VASP's single points, to correct its pressure), 6 runs (97 to 104 atoms): 6,626 to 8,564 s each on 4 vCPUs (AMD EPYC).", "r²SCAN+rVV10 relaxation in VASP, 6 runs (97 to 104 atoms): 256 to 514 s each on 16 vCPUs (AMD EPYC, Intel Xeon).", "r²SCAN response to a field in VASP, 4 runs (97 to 104 atoms): 953 to 1,947 s each on 16 vCPUs (AMD EPYC).", "r²SCAN+rVV10 force constants in VASP, 4 runs (97 to 104 atoms): 361 to 1,047 s each on 16 vCPUs (AMD EPYC, Intel Xeon).", "r²SCAN+rVV10 elastic constants in VASP, 6 runs (97 to 104 atoms): 474 to 1,023 s each on 16 vCPUs (AMD EPYC, Intel Xeon).", "HSE06 levels in VASP, 4 runs (97 to 104 atoms): 101 to 198 s each on 16 vCPUs (AMD EPYC, Intel Xeon).", "r²SCAN optical spectrum in VASP, 4 runs (97 to 104 atoms): 462 to 660 s each on 16 vCPUs (AMD EPYC, Intel Xeon)."]}